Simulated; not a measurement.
{"formula": "Sr5Mo2N7", "space_group": "P-1", "property": "surface energy and band edges", "of": {"face": "(0 0 1)", "terminations": ["N, with Sr at 0.37 Å, Sr at 1.13 Å, N at 1.52 Å and SrMoN at 1.70 Å beneath it as cut", "SrN, with SrN at 1.01 Å and N at 1.17 Å beneath it as cut"]}, "method": {"name": "r²SCAN on a slab", "program": "dft"}, "notes": ["The cut breaks 15.1 Sr–N (2.56 to 3.05 Å) bonds per nm², besides 6.7 Sr–N (3.36 to 3.54 Å) contacts, for the two new faces together.", "The slab's two sides differ, so its energy and stress are their means, and any pair of numbers is in the order of the terminations.", "The slab is bare and stoichiometric. A learned potential (PET-OMat) chose its cut.", "The remaining notes are on the crystal's structure and ground state.", "The gap in r²SCAN is typically 20 to 30% too narrow, by our tests."], "caution": "Some of these results are doubtful; see the notes after them.", "structure": {"cell": {"a": 6.453, "b": 9.26, "c": 9.316, "alpha": 64.71, "beta": 83.38, "gamma": 89.38}, "sites": [["Sr", "2i", 0.0959, 0.2087, 0.4241], ["Sr", "2i", 0.2057, 0.4158, 0.6483], ["Sr", "2i", 0.237, 0.0115, 0.0595], ["Sr", "2i", 0.3473, 0.5904, 0.1746], ["Sr", "2i", 0.3972, 0.845, 0.7383], ["Mo", "2i", 0.0783, 0.3563, 0.0252], ["Mo", "2i", 0.3802, 0.785, 0.4134], ["N", "2i", 0.0318, 0.5518, 0.8234], ["N", "2i", 0.0892, 0.8082, 0.9645], ["N", "2i", 0.15, 0.6729, 0.3989], ["N", "2i", 0.2694, 0.9491, 0.4584], ["N", "2i", 0.3476, 0.2991, 0.0514], ["N", "2i", 0.451, 0.1359, 0.783], ["N", "2i", 0.4672, 0.3465, 0.4223]], "relaxed_in": "r²SCAN", "starting_structure": "a measured one from the Crystallography Open Database", "slab": {"atoms": 84, "thickness_A": 25.1, "surface_cell": {"a": 6.45, "b": 9.26, "gamma": 89.4}}}, "values": {"mean_surface_energy_J_per_m2": null, "ionisation_energy_eV": null, "electron_affinity_eV": null}, "ground_state": {"method": "r²SCAN", "program": "dft", "energy_above_hull_meV_per_atom": 0, "magnetic_order": "none"}, "notes_on_the_results": {"notes": ["As cut, the slab has an electric field inside, from a polar cut or from charge that passes between its sides, and it wasn't relaxed. Another termination of this face needn't have one. Such a field tilts a slab's levels, and makes its energy depend on its thickness. So its figures are unreliable, and none is given as a value."], "on_the_method": {"known_error": "None applies, since it gives no value."}}, "run_times": {"this_property": ["The learned potential PET-OMat, first guess at the structure, which DFT may not use (28 atoms): 15 s on 4 vCPUs (AMD EPYC).", "The learned potential PET-OMat, screening and relaxations of candidate slabs, 4 runs: from 2.6 min (at most 128 atoms, 1 face) to 7.8 min (at most 128 atoms, 14 faces) on 16 vCPUs, summing to 18 min.", "r²SCAN relaxation in a fixed cell, 7 runs (cell with vacuum): from 29 s (56 atoms, 6 k-points, 6 steps) to 2.2 min (84 atoms, 24 k-points, 6 steps) on 16 vCPUs (AMD EPYC), summing to 8.5 min.", "r²SCAN single point, 15 runs: from 13 s (28 atoms, 36 k-points) to 5.0 min (84 atoms, 54 k-points, cell with vacuum) on 16 vCPUs (AMD EPYC), summing to 19 min.", "r²SCAN single point with band energies, 4 runs: from 11 s (28 atoms, 24 k-points, bands at 1 k-point) to 1.9 min (84 atoms, 20 k-points, bands at 17 k-points, cell with vacuum) on 16 vCPUs (AMD EPYC), summing to 3.8 min.", "HSE06 single point with band energies (28 atoms, 36 k-points, bands at 2 k-points): 42 s on 32 vCPUs (AMD EPYC).", "HSE06 single point, 3 runs (56 atoms, cell with vacuum): from 95 s (4 k-points) to 4.3 min (12 k-points) on 16 vCPUs (AMD EPYC), summing to 8.3 min.", "Together these used 16 vCPU-hours.", "These runs were for 4 cuts of its faces together."]}}